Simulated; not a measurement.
{"formula": "Mg3Sb2", "space_group": "C2/m", "property": "band gap", "method": {"name": "HSE06, without phonons or spin–orbit coupling, but for the values that name the coupling", "program": "dft", "known_error": "In our tests on 27 semiconductors to which it gave under 1 eV, HSE06 missed the measured gap by 0.2 eV on average."}, "notes": ["HSE06's band edges were sought on its k-mesh, at points where the ground state's bands lie at or near their edges, and where its own levels pointed to a narrower gap. So a place that symmetry doesn't fix is usually taken from those bands, and is only rough.", "The change that spin–orbit coupling makes to the gap is from HSE06 made self-consistent with it.", "In our tests on 16 gaps under 4 eV, HSE06 with the coupling was 0.2 eV narrower than measured on average, and it can be 1 eV narrower in an ionic crystal.", "Coordinates of k are in the reciprocal axes of the conventional cell."], "caution": "The crystal's structure or ground state is in some doubt; see the notes after the results.", "values": {"band_gap_eV": 0.85, "gap_type": "indirect", "valence_top_at": "near k = (0, 0.08, 0)", "conduction_bottom_at": "near k = (0.13, 0.44, 0.27)", "least_direct_gap_eV": 1.35, "least_direct_gap_at": "near k = (0.16, 0, −0.52)", "band_gap_with_spin_orbit_eV": 0.73, "least_direct_gap_with_spin_orbit_eV": 1.31}, "measured": ["Measured on Mg3Sb2 (α, P-3m1): band gap 0.82 eV (298 K).", "Measured on Mg3Sb2 (hexagonal, P-3m1): band gap 0.82 eV.", "Measured on Mg3Sb2 (P-3m1): band gap 0.82 eV (0 K)."], "structure": {"cell": {"a": 17.412, "b": 4.432, "c": 10.698, "beta": 101.38}, "sites": [["Mg", "2a", 0, 0, 0], ["Mg", "4i", 0.0298, 0, 0.6622], ["Mg", "4i", 0.2894, 0, 0.3869], ["Mg", "4i", 0.3203, 0, 0.0219], ["Mg", "4i", 0.3742, 0, 0.7173], ["Sb", "4i", 0.132, 0, 0.4841], ["Sb", "4i", 0.1899, 0, 0.1462], ["Sb", "4i", 0.4657, 0, 0.1761]], "relaxed_in": "r²SCAN+rVV10", "starting_structure": "a calculated one from the Alexandria database"}, "ground_state": {"method": "r²SCAN+rVV10", "program": "dft", "energy_above_hull_meV_per_atom": 33, "band_gap_eV": 0.79, "band_gap_with_spin_orbit_eV": 0.67, "magnetic_order": "none"}, "notes_on_the_results": {"notes": ["The remaining notes are on the crystal's structure and ground state.", "The crystal lies 33 meV per atom above another structure of this formula, one from the Materials Project in space group Ia-3.", "Another structure of this formula, a measured one (COD 1539534) in space group P-3m1, lies 26 meV per atom below the crystal."]}, "run_times": {"this_property": ["HSE06 single point with band energies (15 atoms, 48 k-points, bands at 6 k-points): 34 s on 32 vCPUs (Intel Xeon).", "HSE06 single point with band energies (15 atoms, 10 k-points, bands at 4 k-points): 21 s on 16 vCPUs (Intel Xeon).", "HSE06+SOC single point with band energies (15 atoms, 10 k-points, bands at 4 k-points): 2.1 min on 32 vCPUs (Intel Xeon).", "Together these used 93 vCPU-minutes."]}}